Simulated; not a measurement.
{"material": "amorphous Ge₂₀Sb₇S₅₀Te₂₃", "nominal_atomic_percent": {"Ge": 20.0, "S": 50.0, "Sb": 7.0, "Te": 23.0}, "how_its_cells_were_made": "A learned potential (a NEP) cooled 6 melts of about 100 atoms (starting temperature 1200 K) at 0.7 K/ps, under 0.3 GPa, and another, PET-MAD, annealed them. VASP, in r²SCAN+rVV10 without spin, then relaxed each glass's atoms and volume at 0 K. The melts were cooled under a load, which was chosen to bring six trial glasses near their measured densities. So fast a quench leaves more disorder than a real glass has, and the composition may really crystallise or unmix.", "cell": "Number 6 of 6. One cell's values scatter about the glass's.", "atoms_in_the_cell": {"Ge": 20, "S": 51, "Sb": 8, "Te": 23}, "structure": {"method": "A learned potential's quench, last relaxed in r²SCAN+rVV10 by our DFT code.", "cubic_cell_side_angstrom": 14.521, "positions_angstrom": {"Ge": [[8.56, 13.56, 11.12], [10.49, 2.1, 1.73], [13.48, 12.27, 13.96], [7.24, 5.93, 13.11], [4.35, 6.84, 6.59], [6.2, 1.36, 10.59], [3.88, 2.06, 13.24], [4.97, 1.31, 4.67], [2.85, 3.95, 0.73], [7.29, 11.03, 1.77], [4.17, 9.28, 8.28], [4.73, 6.88, 14.34], [4.62, 4.14, 5.43], [1.29, 10.81, 12.87], [13.81, 13.75, 6.88], [8.08, 4.4, 10.31], [11.69, 4.81, 1.37], [11.3, 0.52, 13.33], [9.6, 8.41, 5.01], [9.52, 11.36, 4.33]], "S": [[8.54, 13.65, 8.97], [1.23, 8.64, 13.3], [8.39, 12.61, 2.91], [12.36, 6.03, 14.22], [12.6, 2.2, 8.95], [11.59, 2.52, 12.48], [4.73, 9.08, 14.22], [1.86, 3.01, 13.46], [4.86, 3.0, 0.48], [7.15, 6.33, 9.81], [4.05, 0.17, 2.97], [3.15, 11.37, 11.8], [7.26, 2.66, 9.1], [4.63, 2.79, 11.3], [8.83, 7.45, 12.72], [6.63, 6.09, 0.77], [8.35, 10.14, 5.78], [2.88, 7.41, 8.16], [5.28, 8.85, 6.35], [10.77, 13.5, 11.81], [2.85, 6.2, 0.76], [0.95, 11.73, 0.36], [7.62, 0.76, 12.22], [10.6, 12.83, 5.58], [12.42, 13.1, 8.49], [10.24, 4.44, 9.76], [11.74, 11.3, 0.39], [11.07, 7.83, 6.51], [5.96, 3.2, 3.93], [9.83, 0.38, 0.48], [13.07, 0.88, 5.57], [8.44, 10.41, 14.51], [10.07, 1.43, 3.8], [6.45, 0.15, 5.84], [14.38, 12.16, 5.47], [5.45, 9.31, 10.04], [12.61, 2.72, 1.4], [3.55, 5.97, 4.7], [13.35, 14.48, 14.11], [0.91, 0.13, 8.13], [5.58, 5.08, 7.21], [3.98, 14.38, 13.43], [10.58, 9.64, 3.34], [13.96, 11.59, 11.87], [7.42, 11.7, 11.62], [9.54, 4.07, 1.36], [3.52, 2.3, 6.06], [5.2, 6.32, 12.25], [7.93, 3.92, 12.51], [5.38, 12.02, 1.19], [6.54, 9.3, 2.95]], "Sb": [[4.35, 9.92, 1.95], [11.81, 14.17, 3.89], [6.84, 11.47, 9.24], [13.67, 0.2, 9.89], [10.55, 2.05, 10.26], [12.9, 10.12, 6.06], [9.2, 8.16, 0.51], [2.77, 13.78, 11.39]], "Te": [[9.0, 7.3, 8.26], [8.91, 4.7, 6.21], [13.8, 7.8, 1.96], [12.33, 5.99, 3.61], [3.1, 12.29, 5.6], [11.56, 3.96, 5.77], [5.81, 12.37, 5.43], [14.23, 9.45, 8.53], [0.31, 9.13, 4.13], [13.33, 5.74, 7.14], [1.67, 3.49, 2.97], [0.14, 5.74, 10.98], [4.83, 13.99, 9.39], [12.43, 8.14, 10.14], [0.93, 4.11, 7.18], [10.82, 10.09, 11.21], [2.12, 7.72, 11.22], [1.72, 0.79, 2.89], [8.26, 6.36, 4.15], [1.49, 3.67, 9.94], [9.43, 10.05, 8.83], [12.01, 8.87, 14.31], [2.69, 11.44, 8.19]]}}, "density": {"method": "The volume that VASP's r²SCAN+rVV10 gave after the learned potential's quench.", "known_error": "It was about 4% under the measured density in 32 chalcogenide glasses and films.", "g_per_cm3": 3.79}, "thermal_conductivity": {"method": "Calculated by the harmonic theory of Allen and Feldman, in r²SCAN+rVV10 without spin, by our plane-wave PAW DFT code. That relaxed the cell's atoms again at its volume, to 0.003 eV/Å, and found its force constants by perturbation theory, at 300 eV and Γ. They were interpolated to 4×4×4 wavevectors, with the long-ranged forces of the Born charges. A mode's diffusivity sums its couplings to the others by the heat flux, and we gave that sum's delta function a Gaussian's standard deviation of 0.48 meV, which is four spacings of the lower half of the modes. The modes have Bose–Einstein statistics, and the structure is frozen at every temperature. Anharmonicity, the long free paths of sound waves, any electrons' heat and a film's interfaces are left out.", "known_error": "It usually reads low, and it failed its check on changes. For about 35 chalcogenide glasses and films at room temperature, it gave a median of about 0.75 of the measured value, and 0.6 to 1.15 for eight in ten. Most bulk selenides read about 0.7, as did Ge₂Sb₂Te₅, the best-measured film, while one laboratory's films and two Te-rich glasses mostly read high. It followed the changes among bulk Ge–Ga–Se glasses, but among like tellurides it did worse than assuming none. Other temperatures are unchecked, and many such glasses soften or crystallise below 600 K.", "at_300_k_w_per_m_k": 0.149, "along_x_y_and_z_at_300_k_w_per_m_k": [0.111, 0.201, 0.135], "by_temperature_w_per_m_k": {"100 K": 0.127, "150 K": 0.138, "200 K": 0.144, "250 K": 0.147, "300 K": 0.149, "400 K": 0.151, "500 K": 0.152, "600 K": 0.153}}, "dielectric_response": {"method": "Perturbation theory in r²SCAN+rVV10 by our DFT code, on one shifted k-point, with the ions' part from the harmonic modes at Γ. One soft mode can dominate that part in a cell.", "known_error": "These weren't checked against measurements, and defect levels in a quenched cell's gap can inflate them. In 99 chalcogenide cells the electronic constant was a median 6% above that of a method in VASP, and the static one 9%.", "electronic_dielectric_constant": 7.31, "static_dielectric_constant": 11.5, "mean_born_charges_e": {"Ge": 2.64, "S": -1.56, "Sb": 2.64, "Te": 0.24}}, "run_times": ["r²SCAN+rVV10 relaxation, perturbation theory with a field and Allen–Feldman sums in our DFT code (102 atoms): 767 s on 16 vCPUs (AMD EPYC)."]}